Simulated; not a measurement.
{"formula": "Nb4BBi2", "space_group": "I4/m", "property": "electric field gradients and quadrupole couplings", "method": {"name": "r²SCAN", "program": "dft", "known_error": "In our tests on 74 crystals, 83 quadrupole couplings of various elements lay typically 10% from the measured ones, and within 25% four times in five, though small ones can be far off."}, "notes": ["The gradients are for atoms at rest. Vzz is the tensor's principal value of largest size. A coupling is the size of eQVzz/h, for the isotope's tabulated quadrupole moment Q (Stone, IAEA, INDC(NDS)-0833, 2021, and for Bi arXiv:2503.19488). A site's number counts its element's sites in the structure's order. The gradients are calculated with harder PAW data than usual, which can change the gradients at elements other than Bi by about a tenth.", "Spin–orbit coupling is left out, which can move the gradients at and beside Bi. In our tests it moved some heavy elements' by next to nothing, and Bi's in Bi₂Se₃ by over half."], "caution": "Some of these results are doubtful; see the notes after them.", "values": {"sites": {"Nb1": {"Vzz_1e21_V_per_m2": -6.24, "asymmetry": 0.57, "isotope": "93Nb", "quadrupole_coupling_size_MHz": 48.3, "highest_NQR_line_MHz": 7.84}, "Nb2": {"Vzz_1e21_V_per_m2": -5.45, "asymmetry": 0.59, "isotope": "93Nb", "quadrupole_coupling_size_MHz": 42.2, "highest_NQR_line_MHz": 6.83}, "B": {"Vzz_1e21_V_per_m2": 1.08, "asymmetry": 0.0, "isotope": "11B", "quadrupole_coupling_size_MHz": 1.06, "highest_NQR_line_MHz": 0.531}, "Bi": {"Vzz_1e21_V_per_m2": -3.02, "asymmetry": 0.16, "Vzz_axis": "at right angles to c (towards a neighbouring Nb)", "isotope": "209Bi", "quadrupole_coupling_size_MHz": 30.8, "highest_NQR_line_MHz": 5.13}}}, "structure": {"cell": {"a": 10.593, "c": 4.777}, "sites": [["Nb", "8h", 0.0772, 0.1827, 0], ["Nb", "8h", 0.3136, 0.4211, 0], ["B", "4e", 0, 0, 0.2749], ["Bi", "8h", 0.1385, 0.6378, 0]], "relaxed_in": "r²SCAN", "starting_structure": "a guess, made by putting other elements into another crystal's structure, and relaxing or resizing it with learned potentials"}, "ground_state": {"method": "r²SCAN", "program": "dft", "energy_above_hull_meV_per_atom": 10, "magnetic_order": "none"}, "notes_on_the_results": {"notes": ["At Bi, a coarser mesh of k-points changes the gradient by 10%.", "By Löwdin's projections, Bi's p orbital along the axis of Vzz holds 1.14 electrons, and the two across it 1.18 each on average. These counts move charge from anions to cations, so they compare only between sites with like neighbours, and to about 0.03 electron. In our tests an imbalance of under 0.2 electron followed the gradient poorly.", "At Nb1, Nb2 and B, a coarser mesh of k-points may change the gradient by up to a quarter, or by 0.04 × 10²¹ V/m² where it is small."]}, "run_times": {"this_property": ["r²SCAN single point with electric field gradients, 2 runs (14 atoms, 800 eV cutoff): 21 s (375 k-points) and 46 s (648 k-points) on 16 vCPUs (AMD EPYC).", "r²SCAN single point (14 atoms, 375 k-points): 13 s on 16 vCPUs (AMD EPYC).", "Together these used 21 vCPU-minutes."]}}